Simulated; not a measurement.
{"series": "Nb on W's site in different crystals", "what_changes": "the host, in order of its band gap", "about": "These values are gathered from the members' own records, and the series may have further members that aren't given here. A pair of members is compared in the methods that have both. The methods disagree on it if two put it in opposite orders, each by more than any stated margin, and it's otherwise too close to tell if one is within that margin. Signs are counted likewise. A percentage is null where the mean size is within the margin. Agreement between methods doesn't show that they're right.", "quantities": [{"quantity": "the acceptor level, at which it turns negative, in eV above the valence-band top", "methods_and_checks": ["Each member is one guest atom in a supercell at one k-point, corrected for the cell's size, and usually by a larger cell in r²SCAN, which in narrow gaps has four. With VASP its structures were searched for in PBEsol and relaxed in r²SCAN, with rVV10 where that is named. The hybrids HSE06 and DD-RSH-CAM, in our DFT code, start mainly from those and from each other's, and r²SCAN's levels are set against HSE06's band edges, so the three aren't independent. Spin–orbit coupling is left out. Where an element has several sites, members may be on different ones. A value that isn't settled is left out, and the members' own records have further doubts. On 104 measured levels r²SCAN was 14% of the gap off on average, which passed our mark. It missed on 3d metals on a site and in Ge. On 105 measured levels HSE06 was 13% of the gap off on average, which passed our mark. It missed on 3d metals on a site, on interstitials and in Ge. On 98 measured levels DD-RSH-CAM was 16% of the gap off on average, which passed our mark. It missed on 3d metals on a site, on interstitials, in Ge, on single acceptors, on interstitial hydrogen and on 3d metals. The tests of the method as it's run here weren't blind: the calculation, and our rules for which values count, were refined after results on those cases had been seen, though nothing was fitted to them. In earlier blind tests against measurement, all three passed our mark on hydrogen and missed it on single donors, and r²SCAN passed it on 3d metals and missed it on single acceptors. A level in the gap is never negative, so the tally of signs says nothing here."], "members": [{"member": "WSe2 (P6_3/mmc)", "note": "A hydrogen-like model gives it in r²SCAN+rVV10 and HSE06. A spread carrier makes it less sure in DD-RSH-CAM.", "r²SCAN+rVV10": 0.09, "HSE06": 0.09, "DD-RSH-CAM": 0.14}, {"member": "WS2 (P6_3/mmc)", "note": "A hydrogen-like model gives it in each method.", "r²SCAN+rVV10": 0.09, "HSE06": 0.09, "DD-RSH-CAM": 0.09}], "agreement": {"margin": 0.05, "all methods": {"on_each_member's_sign": {"agree": 2, "disagree": 0}, "on_each_pair's_order": {"agree": 0, "disagree": 0, "too_close_to_tell": 1}}, "HSE06 against r²SCAN+rVV10": {"on_each_member's_sign": {"agree": 2, "disagree": 0}, "on_each_pair's_order": {"agree": 0, "disagree": 0, "too_close_to_tell": 1}, "mean_difference": 0.0, "mean_absolute_difference_as_percent_of_the_mean_size": 0.0, "mean_absolute_difference_in_changes_between_members_as_percent_of_their_mean_size": null}, "DD-RSH-CAM against r²SCAN+rVV10": {"on_each_member's_sign": {"agree": 2, "disagree": 0}, "on_each_pair's_order": {"agree": 0, "disagree": 0, "too_close_to_tell": 1}, "mean_difference": 0.025, "mean_absolute_difference_as_percent_of_the_mean_size": 27.8, "mean_absolute_difference_in_changes_between_members_as_percent_of_their_mean_size": null}}}, {"quantity": "formation energy from the elements at 0 K, with the Fermi level in mid-gap, in eV", "methods_and_checks": ["The guest comes from its element at 0 K, and any atom that it replaces returns to its own, so no compound limits their chemical potentials. The Fermi level is in the middle of HSE06's gap, and each method has its own lowest charge there. The elements have r²SCAN's structures and magnetic orders in each method, but for weak moments and moves worth under 0.05 eV, and any change that r²SCAN found in a larger supercell is added in each. Unless it's noted otherwise, the r²SCAN and rev-vdW-DF2 values are VASP's, shifted by our DFT code's difference from it on single points in r²SCAN. The HSE06 value comes from the same code and supercells as its levels, with no dispersion forces. The rev-vdW-DF2 value comes from single points in VASP on r²SCAN's structures and spins, at each charge within 0.5 eV of the lowest in r²SCAN. HSE06's and rev-vdW-DF2's formation energies haven't been checked against measurements."], "members": [{"member": "WSe2 (P6_3/mmc)", "note": "HSE06's value rests on elemental Nb and W, and a hybrid is poorly suited to a metal with partly filled d bands.", "r²SCAN+rVV10": -1.63, "HSE06": -1.71, "rev-vdW-DF2": -1.41}, {"member": "WS2 (P6_3/mmc)", "note": "HSE06's value rests on elemental Nb and W, and a hybrid is poorly suited to a metal with partly filled d bands.", "r²SCAN+rVV10": -1.57, "HSE06": -1.71, "rev-vdW-DF2": -1.41}, {"member": "WO3 (P2_1/c)", "note": "The shift of VASP's values is 0.45 eV upwards.", "r²SCAN": -0.33, "rev-vdW-DF2": -0.2}], "agreement": {"margin": 0.1, "all methods": {"on_each_member's_sign": {"agree": 3, "disagree": 0}, "on_each_pair's_order": {"agree": 0, "disagree": 0, "too_close_to_tell": 1}}, "r²SCAN+rVV10 against rev-vdW-DF2": {"on_each_member's_sign": {"agree": 2, "disagree": 0}, "on_each_pair's_order": {"agree": 0, "disagree": 0, "too_close_to_tell": 1}, "mean_difference": -0.19, "mean_absolute_difference_as_percent_of_the_mean_size": 13.5, "mean_absolute_difference_in_changes_between_members_as_percent_of_their_mean_size": null}, "HSE06 against rev-vdW-DF2": {"on_each_member's_sign": {"agree": 2, "disagree": 0}, "on_each_pair's_order": {"agree": 0, "disagree": 0, "too_close_to_tell": 1}, "mean_difference": -0.3, "mean_absolute_difference_as_percent_of_the_mean_size": 21.3, "mean_absolute_difference_in_changes_between_members_as_percent_of_their_mean_size": null}}}]}